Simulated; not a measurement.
{"formula": "BaSm2Ti3O10", "space_group": "Cmcm", "property": "band gap under pressure", "method": {"name": "r²SCAN, from cells of slightly less and more volume with the shape and atoms relaxed, at 0 K", "program": "our DFT code", "known_error": "In our tests of r²SCAN on nine mostly stiff crystals without moments, the gap's dE/d ln V was on average 1.0 eV from the measured one and its dE/dP 7 meV per GPa, though a soft crystal's error per GPa can be many times that; none of those tests used our PAW files with 4f in the core."}, "notes": ["With 4f held in the core, the band edges are those of the other electrons, and the real crystal may have a 4f level between them.", "The remaining notes are on the crystal's structure and ground state.", "Sm is calculated as trivalent, with its 4f electrons held in the core, so their moment and levels are left out. Its PAW file is pslibrary's, regenerated with an added f projector that was set by agreement with VASP.", "Sm's empty 4f level may really lie below the conduction band, and narrow the gap.", "The gap in r²SCAN is usually too narrow, unless a real 4f level lies inside it."], "caution": "Some of these results are doubtful; see the notes after them.", "values": {"gap_slope_with_pressure_meV_per_GPa": 4.0, "gap_slope_with_log_volume_eV": -0.57, "least_direct_gap_slope_with_log_volume_eV": -0.46, "hydrostatic_bulk_modulus_GPa": 142}, "structure": {"cell": {"a": 3.88, "b": 28.057, "c": 7.603}, "sites": [["Ba", "4c", 0, 0.2565, 0.25], ["Sm", "4c", 0, 0.4273, 0.25], ["Sm", "4c", 0, 0.5805, 0.25], ["Ti", "4a", 0, 0, 0], ["Ti", "8f", 0, 0.1454, 0.5053], ["O", "4b", 0, 0.5, 0], ["O", "4c", 0, 0.1472, 0.25], ["O", "4c", 0, 0.8787, 0.25], ["O", "4c", 0, 0.9812, 0.25], ["O", "8f", 0, 0.0664, 0.0599], ["O", "8f", 0, 0.2068, 0.5481], ["O", "8f", 0, 0.3705, 0.008]], "relaxed_in": "r²SCAN", "starting_structure": "a calculated one from the Materials Project"}, "ground_state": {"method": "r²SCAN", "program": "our DFT code", "energy_above_hull_meV_per_atom": 18, "band_gap_eV": 2.43, "magnetic_order_without_4f_moments": "none"}, "notes_on_the_results": {"notes": ["With 2% less and more volume (steps of 0.02 in ln V), and the shape and atoms relaxed, the pressure changes by +2.99 and −2.70 GPa, which is a bulk modulus of 142 GPa. Each 1% of volume changes a by 0.18%, b by 0.60% and c by 0.22%.", "The r²SCAN gap changes by +9 meV when squeezed and by −13 meV when stretched, so dE/d ln V is −0.57 eV and dE/dP is 4.0 meV per GPa.", "The least direct gap changes by +7 meV when squeezed and by −11 meV when stretched, so its dE/d ln V is −0.46 eV and its dE/dP is 3.2 meV per GPa.", "A slope of under 1 eV in the volume is within the method's error, so even its sign is unsure."]}, "run_times": {"this_property": ["Our DFT code, r²SCAN relaxation in a fixed cell, 6 runs (32 atoms, 120 k-points): from 17 s (1 step) to 62 s (6 steps) on 16 vCPUs (AMD EPYC), summing to 4.7 min.", "Our DFT code, r²SCAN single point with band energies, 3 runs (32 atoms, 36 k-points, bands at 31 k-points): 11 to 14 s each on 16 vCPUs (AMD EPYC), summing to 38 s.", "Together these used 85 vCPU-minutes."]}}